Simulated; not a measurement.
{"formula": "C8H8S4", "space_group": "P2_1/c", "property": "refractive index and optical absorption", "method": {"name": "r²SCAN+rVV10 by independent particles, moved to HSE06's gap, without excitons, local fields, phonons or spin–orbit coupling", "program": "dft", "known_error": "In our tests on three crystals of molecules or rare-gas atoms the refractive index was 6 to 9% too high, partly because their relaxed cells are denser than the measured ones."}, "notes": ["Local fields, which are strong in a molecule or a molecular ion, would lower the index most along its bonds, and can halve the birefringence.", "The onsets rest on HSE06's gap, which is too narrow in such crystals, and leave out excitons, which lower a real edge and so take back much of that error, or reverse it. In our two tests, that gap lay 0.3 and 0.4 eV above the measured edge of absorption.", "The remaining notes are on the crystal's structure and ground state.", "In a crystal of molecules, the gap in r²SCAN+rVV10 was typically 35 to 45% narrower than by G₀W₀ in our tests."], "structure": {"cell": {"a": 9.198, "b": 10.12, "c": 10.291, "beta": 101.59}, "sites": [["C", "4e", 0.0221, 0.1258, 0.3775], ["C", "4e", 0.0896, 0.6983, 0.085], ["C", "4e", 0.1555, 0.1873, 0.0258], ["C", "4e", 0.2289, 0.5305, 0.1987], ["C", "4e", 0.2343, 0.6451, 0.1282], ["C", "4e", 0.3544, 0.0559, 0.7611], ["C", "4e", 0.369, 0.7056, 0.0911], ["C", "4e", 0.3797, 0.6723, 0.9481], ["H", "4e", 0.2783, 0.7002, 0.8783], ["H", "4e", 0.335, 0.1591, 0.7311], ["H", "4e", 0.3631, 0.6869, 0.6019], ["H", "4e", 0.3733, 0.052, 0.8696], ["H", "4e", 0.3961, 0.5662, 0.9371], ["H", "4e", 0.4558, 0.024, 0.731], ["H", "4e", 0.4693, 0.6735, 0.1598], ["H", "4e", 0.4719, 0.7252, 0.9193], ["S", "4e", 0.0331, 0.6672, 0.4847], ["S", "4e", 0.0482, 0.0122, 0.7098], ["S", "4e", 0.2005, 0.1819, 0.4313], ["S", "4e", 0.2828, 0.0886, 0.1132]], "relaxed_in": "r²SCAN+rVV10", "starting_structure": "a measured one from the Crystallography Open Database"}, "values": {"refractive_index_at_long_wavelengths": 2.04, "electronic_permittivity": 4.15, "refractive_index_at_589_nm": 2.2, "refractive_index_at_589_nm_by_polarisation": {"at 19° from c": 1.94, "along b": 2.26, "at 31° from a": 2.37}, "birefringence_at_long_wavelengths": 0.303, "birefringence_at_589_nm": 0.43, "abbe_number": null, "onset_of_direct_absorption_at_1_per_μm_eV": 2.65, "onset_above_band_gap_eV": 0.0, "onset_of_direct_absorption_at_10_per_μm_eV": 2.8, "direct_absorption_at_589_nm_per_μm": 0, "efficiency_of_an_ideal_solar_cell_0.5_μm_thick_by_direct_absorption_percent": 9.7}, "ground_state": {"method": "r²SCAN+rVV10", "program": "dft", "energy_above_hull_meV_per_atom": 143, "magnetic_order": "none"}, "notes_on_the_results": {"notes": ["Every transition is moved up by 0.60 eV, which makes the least direct gap 2.64 eV, as in HSE06. That is also its band gap.", "The transition across r²SCAN+rVV10's least direct gap, at Γ, is weak: its Kane energy 2|p|²/m is 0.38 eV, as a mean over polarisations. The first transition at that point whose mean Kane energy is 1 eV or more lies 1.97 eV higher.", "Some polarisation reaches 1 per μm at 2.64 eV, and at 3.07 eV all of them do, a spread of 0.42 eV. The first polarisation lies at 44° from c and the last at 23° from c, 66° apart.", "Up to 10 eV, the mean ε₂, smoothed by 0.1 eV, has peaks of 3.4 at 3.2 eV, 2.9 at 5.1 eV, 2.7 at 6.7 eV and 3.3 at 8.4 eV.", "The mean index rises by 0.2514 from 656 to 486 nm, for an Abbe number of 4.8, which doesn't count, since the crystal absorbs at or near those wavelengths.", "Sunlight (AM1.5G) offers 4.6 mA/cm² above the band gap of 2.64 eV, of which a film 500 nm thick on a mirror, with no reflection at its front, absorbs 4.5. With only the radiative loss of a perfect absorber with that gap, a film's efficiency would be 9.7%.", "The remaining notes are on the crystal's structure and ground state.", "Its volume ends 8% smaller than in the measured structure from which it began. The calculation leaves out thermal and zero-point expansion."]}, "run_times": {"this_property": ["HSE06 single point with band energies (80 atoms, 8 k-points, bands at 4 k-points): 49 s on 32 vCPUs (Intel Xeon).", "r²SCAN+rVV10 single point with independent-particle optics (80 atoms, 3×3×3 k-mesh, 341 bands, k·p interpolation between the k-points): 82 s on 16 vCPUs (Intel Xeon).", "r²SCAN+rVV10 single point with independent-particle optics (80 atoms, 3×3×3 k-mesh, 1 k-point for the optics, 107 empty bands): 61 s on 16 vCPUs (Intel Xeon).", "Together these used 64 vCPU-minutes."]}}